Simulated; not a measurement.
{"formula": "LiSrVF6", "space_group": "P312", "property": "refractive index and optical absorption", "method": {"name": "r²SCAN+U by independent particles, moved to HSE06's gap, without excitons, local fields, phonons or spin–orbit coupling", "program": "dft", "known_error": "We have no test on magnets, and in our tests on 54 other crystals with direct gaps over 1.2 eV, it missed the refractive index measured below the gap by 3% on average."}, "notes": ["In a magnet one shift for all transitions is crude, and those within an ion's own shell, which colour many such crystals, are missing.", "The onsets share the error of HSE06's gap. In our tests on 44 magnetic insulators of 3d metals, HSE06 missed the measured gap, mostly an edge of absorption, by 0.7 eV on average, and was usually too wide.", "The remaining notes are on the crystal's structure and ground state.", "In our tests on five chlorides and bromides, the gap in r²SCAN with a U was up to 1.5 eV too narrow. We have tested no fluoride, whose gap may be several eV too narrow.", "r²SCAN+U can choose the wrong magnetic order, or give one to a crystal that really has none."], "caution": "Some of these results are doubtful; see the notes after them.", "structure": {"cell": {"a": 5.197, "c": 5.231}, "sites": [["Li", "1a", 0, 0, 0], ["Sr", "1d", "1/3", "2/3", 0.5], ["V", "1e", "2/3", "1/3", 0], ["F", "6l", 0.3461, 0.0369, 0.791]], "relaxed_in": "r²SCAN+U (U = 1 eV on V)", "starting_structure": "a calculated one from the Alexandria database"}, "values": {"refractive_index_at_long_wavelengths": 1.45, "electronic_permittivity": 2.12, "refractive_index_at_589_nm": 1.46, "birefringence_at_long_wavelengths": 0.005, "birefringence_at_589_nm": 0.005, "abbe_number": 82, "onset_of_direct_absorption_at_1_per_μm_eV": 7.36, "onset_above_band_gap_eV": 3.66, "onset_of_direct_absorption_at_10_per_μm_eV": 7.68, "direct_absorption_at_589_nm_per_μm": 0, "efficiency_of_an_ideal_solar_cell_0.5_μm_thick_by_direct_absorption_percent": 0.0}, "ground_state": {"method": "r²SCAN+U", "program": "dft", "energy_above_hull_meV_per_atom": 10, "magnetic_order": "ferromagnetic", "kind_of_order_is_decided_in_this_method": false}, "notes_on_the_results": {"notes": ["Every transition is moved up by 1.83 eV, which makes the least direct gap 3.72 eV, as in HSE06. That is also its band gap, to within 0.02 eV.", "The transition across r²SCAN+U's least direct gap, at M, is forbidden or nearly so: its Kane energy 2|p|²/m is under 0.01 eV. No transition at that point up to 3.0 eV higher has a mean Kane energy of 1 eV.", "Direct absorption that is under 1 per μm, but can still matter in a thick piece, begins at the least direct gap of 3.72 eV.", "Some polarisation reaches 1 per μm at 6.06 eV, but from 6.12 to 7.34 eV none does, and only at 7.38 eV do they all. By axis, it is first reached at 7.38 eV across c and 6.06 eV along c. In between, the strongest absorption falls back to 0.00 per μm, at 6.40 eV.", "Up to 11 eV, the mean ε₂, smoothed by 0.1 eV, has peaks of 0.67 at 7.9 eV, 0.64 at 9.1 eV and 2.3 at 10.4 eV.", "A weaker band lies below the main absorption, and the onset at 1 per μm may be either's.", "The remaining notes are on the crystal's structure and ground state.", "The magnetic order is undecided, since the lowest states are too close to rank with confidence.", "The gap depends on the order: in r²SCAN+U and on the same k-points, another state, with opposed spins and no net moment, has a gap that is 0.05 eV wider."]}, "run_times": {"this_property": ["HSE06 single point with band energies (9 atoms, 4×4×4 k-mesh, bands at 2 k-points, spin-polarised): 48 s on 16 vCPUs (Intel Xeon).", "r²SCAN+U single point with independent-particle optics (9 atoms, 384 k-points, 73 bands, k·p interpolation between the k-points, spin-polarised): 2.2 min on 4 vCPUs (Intel Xeon).", "r²SCAN+U single point with independent-particle optics (9 atoms, 384 k-points, 1 k-point for the optics, 24 empty bands, spin-polarised): 47 s on 4 vCPUs (AMD EPYC).", "Together these used 25 vCPU-minutes."]}}